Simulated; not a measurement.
{"formula": "V2CrRu3", "space_group": "Cmmm", "property": "relaxed structure and formation energy", "method": {"name": "r²SCAN", "program": "dft", "known_error": "On magnetic metals in our tests, it missed measured formation enthalpies by 0.08 eV per atom and volumes by 2% on average. Its competing phases and elements may have used any of our builds. Put on one zero, their energies agreed within 0.13 meV per atom in nine of ten, but about one magnetic run in fifty ended in another state."}, "notes": ["A learned potential took the relaxation's first steps, and DFT finished it. No distortion of lower symmetry was looked for, except any that an order of spins or orbitals brings, so the crystal may be unstable against one.", "The hull is built from a list of measured and predicted phases of these elements, in the same method. Most of those were relaxed by a learned potential and then loosely by DFT, which in a few left the potential's cell as it was.", "In our tests the cohesive energies of 22 transition metals missed by 0.4 eV per atom on average, and a compound carries its elements' errors in proportion.", "The states at the Fermi level are averaged over about 0.1 eV.", "A label such as Ru1 counts that element's sites, in the structure's order.", "The formation energy is relative to bcc V, antiferromagnetic bcc Cr and hcp Ru.", "Our list of phases has no other structure of this formula, so none was compared.", "r²SCAN puts the magnetic metals Cr, Fe and Co too low in energy beside many of their compounds, so one that has been made can seem unstable, most of all where that element is among its competing phases. In our tests, the formation energies of CoSb, Co₂P, Zr₂Co, HfCo₂, FeGe, FeSi and Cr₃Si lay about 0.1 to 0.2 eV per atom above measured ones, but those of Pt's alloys with Cr or Fe (CrPt₃, FePt, FePt₃ and Fe₃Pt) lay about as far below.", "r²SCAN can give a metal moments that are too large, or that the real one lacks, and can choose the wrong order."], "values": {"formation_energy_eV_per_atom": -0.2, "energy_above_hull_meV_per_atom": 48, "cohesive_energy_eV_per_atom": 5.49, "band_gap_eV": 0.0, "states_at_fermi_level_per_eV_per_atom": 0.83, "unenhanced_sommerfeld_coefficient_mJ_per_K2_per_mol_of_atoms": 1.96, "density_g_per_cm3": 9.43, "volume_Å3_per_atom": 13.42, "magnetic_order": "ferromagnetic", "kind_of_order_is_decided_in_this_method": true, "net_moment_μB_per_formula_unit": 3.66, "dimensions_of_bonding": 3, "is_polar": false, "nearest_neighbours_Å": {"V–Ru": 2.54, "Cr–Ru": 2.6}, "neighbours": {"V": "8 Ru (2 at 2.54, 2 at 2.58 and 4 at 2.60 Å), 2 Cr at 2.95 Å and 4 V (2 at 3.00 and 2 at 3.07 Å)", "Cr": "8 Ru (4 at 2.60 and 4 at 2.64 Å), 4 V at 2.95 Å and 2 Cr at 3.00 Å", "Ru1": "4 V at 2.54 Å, 4 Cr at 2.60 Å and 6 Ru (2 at 3.00 and 4 at 3.04 Å)", "Ru2": "6 V (2 at 2.58 and 4 at 2.60 Å), 2 Cr at 2.64 Å and 6 Ru (2 at 2.90, 2 at 3.00 and 2 at 3.04 Å)"}, "lowest_mixture_of_other_formulas": [{"formula": "V3Ru5", "space_group": "Pbam", "share_of_atoms": 0.75, "formation_energy_eV_per_atom": -0.29, "structure_is_by_analogy": true}, {"formula": "Cr", "share_of_atoms": 0.167}, {"formula": "V5Ru3", "space_group": "Cmmm", "share_of_atoms": 0.083, "formation_energy_eV_per_atom": -0.367, "structure_is_from": "Alexandria"}], "energy_above_that_mixture_meV_per_atom": 48}, "structure": {"cell": {"a": 4.249, "b": 12.624, "c": 3.003}, "sites": [["V", "4i", 0, 0.3379, 0], ["Cr", "2a", 0, 0, 0], ["Ru", "2c", 0.5, 0, 0.5], ["Ru", "4j", 0, 0.1721, 0.5]], "relaxed_in": "r²SCAN", "before_relaxation": {"source": "a calculated one from the Alexandria database", "space_group": "Cmmm", "cell": {"a": 4.275, "b": 12.712, "c": 3.01}, "sites": [["V", "4i", 0, 0.3382, 0], ["Cr", "2a", 0, 0, 0], ["Ru", "2c", 0.5, 0, 0.5], ["Ru", "4j", 0, 0.1715, 0.5]]}}, "run_times": {"relaxation_and_ground_state": ["The learned potential PET-OMat, first guess at the structure, which DFT may not use (6 atoms): 9 s on 4 vCPUs (AMD EPYC).", "r²SCAN single point, 9 runs (6 atoms): from 9 s (560 k-points, light settings) to 35 s (1,080 k-points, spin-polarised) on 4 vCPUs (AMD EPYC), summing to 2.5 min.", "r²SCAN single point, 10 runs (spin-polarised): from 11 s (12 atoms, 320 k-points, light settings) to 51 s (24 atoms, 280 k-points) on 16 vCPUs (AMD EPYC), summing to 3.8 min.", "r²SCAN relaxation, 5 runs (spin-polarised): from 16 s (6 atoms, 1,080 k-points, 6 steps) to 44 s (12 atoms, 576 k-points, 4 steps) on 16 vCPUs (AMD EPYC), summing to 2.1 min.", "r²SCAN single point with band energies (6 atoms, 1,080 k-points, bands at 412 k-points, spin-polarised): 17 s on 16 vCPUs (AMD EPYC).", "Together these used 1.8 vCPU-hours."]}}